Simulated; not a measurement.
{"formula": "Pd2RuSe2", "space_group": "Ibam", "property": "electric field gradients and quadrupole couplings", "method": {"name": "r²SCAN", "program": "dft", "known_error": "In our tests on 74 crystals, 83 quadrupole couplings of various elements lay typically 10% from the measured ones, and within 25% four times in five, though small ones can be far off."}, "notes": ["The gradients are for atoms at rest. Vzz is the tensor's principal value of largest size. A coupling is the size of eQVzz/h, for the isotope's tabulated quadrupole moment Q (Stone, IAEA, INDC(NDS)-0833, 2021)."], "caution": "Some of these results are doubtful; see the notes after them.", "structure": {"cell": {"a": 5.989, "b": 10.552, "c": 5.381}, "sites": [["Pd", "8j", 0.1124, 0.3883, 0], ["Ru", "4a", 0, 0, 0.25], ["Se", "8j", 0.2099, 0.1487, 0]], "relaxed_in": "r²SCAN", "starting_structure": "a calculated one from the Alexandria database"}, "values": {"sites": {"Pd": {"Vzz_1e21_V_per_m2": null}, "Ru": {"Vzz_1e21_V_per_m2": -3.27, "asymmetry": 0.14, "Vzz_axis": "along c (towards a neighbouring Ru)", "isotope": "101Ru", "quadrupole_coupling_size_MHz": 36.3, "highest_NQR_line_MHz": 10.9}, "Se": {"Vzz_1e21_V_per_m2": -5.26, "asymmetry": 0.06}}}, "ground_state": {"method": "r²SCAN", "program": "dft", "energy_above_hull_meV_per_atom": 57, "magnetic_order": "none"}, "notes_on_the_results": {"notes": ["In 10²¹ V/m², Vzz comes out as −3.19 (asymmetry 0.03) at Pd. That isn't given as a value, since it's what is left of large parts that cancel, on which our codes have disagreed.", "By Löwdin's projections, Ru's d orbitals hold 7.39 electrons, and dxy + dx²−y² − (dxz + dyz)/2 − dz² is +0.12, with z along the axis of Vzz. These counts move charge from anions to cations, so they compare only between sites with like neighbours, and to about 0.03 electron. A positive imbalance makes Vzz more positive, but uneven p orbitals, which aren't counted, often outweigh it.", "At Se, a coarser mesh of k-points may change the gradient by up to a quarter, or by 0.04 × 10²¹ V/m² where it is small."]}, "run_times": {"this_property": ["r²SCAN single point with electric field gradients, 2 runs (10 atoms): 19 s (1,152 k-points) and 38 s (2,400 k-points) on 16 vCPUs (Intel Xeon).", "r²SCAN single point (10 atoms, 576 k-points): 65 s on 4 vCPUs (Intel Xeon).", "Together these used 20 vCPU-minutes."]}}